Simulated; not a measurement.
{"formula": "Cu5Cr2O2(PO4)4", "space_group": "C2", "property": "band gap and magnetic moments under pressure", "method": {"name": "r²SCAN+U (U = 1 eV on Cr), from cells of slightly less and more volume with the shape and atoms relaxed, at 0 K", "program": "dft", "known_error": "In our tests of r²SCAN on nine mostly stiff crystals without moments, the gap's dE/d ln V was on average 1.0 eV from the measured one and its dE/dP 7 meV per GPa, though a soft crystal's error per GPa can be many times that, and those tests say nothing of a magnet's slopes."}, "notes": ["The remaining notes are on the crystal's structure and ground state.", "r²SCAN+U can choose the wrong magnetic order, or give one to a crystal that really has none."], "caution": "Some of these results are doubtful; see the notes after them.", "structure": {"cell": {"a": 12.999, "b": 6.372, "c": 8.285, "beta": 112.05}, "sites": [["Cu", "2a", 0, 0, 0], ["Cu", "4c", 0.1232, 0.2787, 0.7684], ["Cu", "4c", 0.1247, 0.7887, 0.7678], ["Cr", "4c", 0.1072, 0.5322, 0.4699], ["P", "4c", 0.1268, 0.0309, 0.4093], ["P", "4c", 0.1581, 0.5341, 0.0956], ["O", "4c", 0.0244, 0.0276, 0.2369], ["O", "4c", 0.0555, 0.5334, 0.6626], ["O", "4c", 0.1135, 0.7386, 0.992], ["O", "4c", 0.1136, 0.3333, 0.991], ["O", "4c", 0.1148, 0.2241, 0.5146], ["O", "4c", 0.1169, 0.8395, 0.5185], ["O", "4c", 0.1351, 0.536, 0.2603], ["O", "4c", 0.2129, 0.0352, 0.8575], ["O", "4c", 0.2326, 0.0309, 0.373]], "relaxed_in": "r²SCAN+U (U = 1 eV on Cr)", "starting_structure": "a calculated one from the Open Quantum Materials Database"}, "values": {"gap_slope_with_pressure_meV_per_GPa": null, "gap_slope_with_log_volume_eV": null, "least_direct_gap_slope_with_log_volume_eV": null, "log_moment_slope_with_log_volume": null, "hydrostatic_bulk_modulus_GPa": null}, "ground_state": {"method": "r²SCAN+U", "program": "dft", "energy_above_hull_meV_per_atom": 0, "band_gap_eV": 0.83, "magnetic_order": "antiferromagnetic", "kind_of_order_is_decided_in_this_method": false}, "notes_on_the_results": {"notes": ["Under pressure the structure rearranges, with atoms moving by up to 0.17 Å, so the numbers that follow may be far off, and don't count as results. With 2% less and more volume (steps of 0.02 in ln V), and the shape and atoms relaxed, in the same magnetic order, the pressure changes by +2.04 and −1.69 GPa, which is a bulk modulus of 93.2 GPa. Each 1% of volume changes a by 0.37%, b by 0.37% and c by 0.22%, and the angles too. The r²SCAN+U gap changes by +19 meV when squeezed and by +6 meV when stretched. Those make no single slope. The squeezed side alone gives a dE/d ln V of −0.96 eV and the stretched side 0.29, and neither counts as a result. The least direct gap changes by +27 meV when squeezed and by −3 meV when stretched. Those make no single slope. The squeezed side alone gives a dE/d ln V of −1.36 eV and the stretched side −0.14, and neither counts as a result. The integral of the spin density's size, which is 0.37 μB per atom, changes by −0.19% when squeezed and by +0.27% when stretched, so d ln m/d ln V is 0.11.", "Its elastic constants didn't settle whether the structure is mechanically stable, and these results are for it with its symmetry kept.", "The remaining notes are on the crystal's structure and ground state.", "The crystal's relaxation began in space group C2/m with 29 atoms in the primitive cell, and didn't keep that symmetry.", "The magnetic order is undecided, since the lowest states are too close to rank with confidence.", "The gap depends on the order: in r²SCAN+U and on the same k-points, another state, with a net moment of 1.0 μB per formula unit, has a gap that is 0.32 eV narrower.", "The crystal has moments on Cu, which has no U, and in our tests on such compounds the gap in r²SCAN+U was typically a third of HSE06's."]}, "run_times": {"this_property": ["r²SCAN+U relaxation in a fixed cell, 11 runs (58 atoms, 75 k-points, spin-polarised): from 4.0 min (2 steps) to 10 min (5 steps) on 16 vCPUs (AMD EPYC), summing to 92 min.", "r²SCAN+U single point with band energies, 3 runs (58 atoms, 75 k-points, bands at 37 k-points, spin-polarised): 2.3 to 3.8 min each on 16 vCPUs (AMD EPYC), summing to 9.5 min.", "Together these used 27 vCPU-hours."]}}